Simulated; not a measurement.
{"formula": "CuZn2AlS4", "space_group": "I-42m", "property": "refractive index and optical absorption", "method": {"name": "r²SCAN by independent particles, moved to HSE06's gap, without excitons, local fields, phonons or spin–orbit coupling", "program": "dft", "known_error": "In our tests on 54 crystals with direct gaps over 1.2 eV, it missed the refractive index measured below the gap by 3% on average, while Abbe numbers were about a quarter too high, and absorption near the edge was often only half the measured."}, "notes": ["The onsets share the error of HSE06's gap. In our tests on 80 compounds of Cu or Ag, HSE06 missed the measured gap by 0.35 eV on average, and was usually too narrow.", "The remaining notes are on the crystal's structure and ground state.", "r²SCAN puts Cu's and Ag's filled d levels too high, so such a compound's gap is typically 0.6 to 1.1 eV too narrow, and can close."], "structure": {"cell": {"a": 5.342, "c": 10.63}, "sites": [["Cu", "2a", 0, 0, 0], ["Zn", "4d", 0, 0.5, 0.25], ["Al", "2b", 0, 0, 0.5], ["S", "8i", 0.2463, 0.2463, 0.3786]], "relaxed_in": "r²SCAN", "starting_structure": "a calculated one, made by putting other elements into a structure from the Materials Project or the Crystallography Open Database and relaxing it with the learned potential PET-OMat"}, "values": {"refractive_index_at_long_wavelengths": 2.31, "electronic_permittivity": 5.35, "refractive_index_at_589_nm": 2.41, "refractive_index_at_589_nm_by_polarisation": {"across c": 2.41, "along c": 2.4}, "birefringence_at_long_wavelengths": 0.007, "birefringence_at_589_nm": 0.007, "abbe_number": 18, "onset_of_direct_absorption_at_1_per_μm_eV": 3.22, "onset_above_band_gap_eV": 0.14, "onset_of_direct_absorption_at_10_per_μm_eV": 4.31, "direct_absorption_at_589_nm_per_μm": 0, "efficiency_of_an_ideal_solar_cell_0.5_μm_thick_by_direct_absorption_percent": 2.7}, "ground_state": {"method": "r²SCAN", "program": "dft", "energy_above_hull_meV_per_atom": 1, "magnetic_order": "none"}, "notes_on_the_results": {"notes": ["Every transition is moved up by 0.89 eV, which makes the least direct gap 3.09 eV, as in HSE06. That is also its band gap.", "The transition across r²SCAN's least direct gap, at Γ, is allowed: its Kane energy 2|p|²/m is 1.6 eV, as a mean over polarisations (0.00 across c and 4.9 along c). Another strong transition lies only 0.13 eV higher, and isn't counted.", "Some polarisation reaches 1 per μm at 3.12 eV, and at 3.25 eV all of them do, a spread of 0.14 eV. By axis, it is first reached at 3.25 eV across c and 3.12 eV along c.", "Up to 10 eV, the mean ε₂, smoothed, has a peak of 12 at 7.5 eV.", "Sunlight (AM1.5G) offers 1.4 mA/cm² above the band gap of 3.09 eV, of which a film 500 nm thick on a mirror, with no reflection at its front, absorbs 1.1. With only the radiative loss of a perfect absorber with that gap, a film's efficiency would be 2.7%."]}, "run_times": {"this_property": ["HSE06 single point (8 atoms, 75 k-points): 11 s on 16 vCPUs (AMD EPYC).", "r²SCAN single point with independent-particle optics, 2 runs (8 atoms, 147 k-points): 15 s (1 k-point for the optics, 14 empty bands) and 2.5 min (31 empty bands) on 4 vCPUs (Intel Xeon).", "Together these used 14 vCPU-minutes."]}}